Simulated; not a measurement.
{"formula": "GaTa(PO4)2(SO4)", "space_group": "Cc", "property": "electric field gradients and quadrupole couplings", "method": {"name": "r²SCAN", "program": "dft", "known_error": "In our tests on 74 crystals, 83 quadrupole couplings of various elements lay typically 10% from the measured ones, and within 25% four times in five, though small ones can be far off."}, "notes": ["The gradients are for atoms at rest. Vzz is the tensor's principal value of largest size. A coupling is the size of eQVzz/h, for the isotope's tabulated quadrupole moment Q (Stone, IAEA, INDC(NDS)-0833, 2021). A site's number counts its element's sites in the structure's order.", "Spin–orbit coupling is left out, which can move the gradients at and beside Ta. In our tests it moved some heavy elements' by next to nothing, and Bi's in Bi₂Se₃ by over half.", "The remaining notes are on the crystal's structure and ground state.", "In a wide-gap oxide of Ti, V, Nb, Ta, Mo or W, the gap in r²SCAN is typically 0 to 15% below the measured edge of absorption, by our tests."], "values": {"sites": {"Ga": {"Vzz_1e21_V_per_m2": 8.11, "asymmetry": 0.04, "Vzz_axis": "towards a neighbouring O", "isotope": "69Ga", "quadrupole_coupling_size_MHz": 33.5, "highest_NQR_line_MHz": 16.8}, "Ta": {"Vzz_1e21_V_per_m2": -15.0, "asymmetry": 0.59, "isotope": "181Ta", "quadrupole_coupling_size_MHz": 1147, "highest_NQR_line_MHz": 237}, "P1": {"Vzz_1e21_V_per_m2": -4.56, "asymmetry": 0.45}, "P2": {"Vzz_1e21_V_per_m2": -4.15, "asymmetry": 0.35}, "S": {"Vzz_1e21_V_per_m2": -2.89, "asymmetry": 0.33, "isotope": "33S", "quadrupole_coupling_size_MHz": 4.84, "highest_NQR_line_MHz": 2.46}, "O1": {"Vzz_1e21_V_per_m2": 11.9, "asymmetry": 0.04, "isotope": "17O", "quadrupole_coupling_size_MHz": 7.36, "highest_NQR_line_MHz": 2.21}, "O2": {"Vzz_1e21_V_per_m2": 11.1, "asymmetry": 0.11, "isotope": "17O", "quadrupole_coupling_size_MHz": 6.86, "highest_NQR_line_MHz": 2.05}, "O3": {"Vzz_1e21_V_per_m2": 9.95, "asymmetry": 0.02, "isotope": "17O", "quadrupole_coupling_size_MHz": 6.16, "highest_NQR_line_MHz": 1.85}, "O4": {"Vzz_1e21_V_per_m2": 14.9, "asymmetry": 0.09, "isotope": "17O", "quadrupole_coupling_size_MHz": 9.22, "highest_NQR_line_MHz": 2.76}, "O5": {"Vzz_1e21_V_per_m2": 9.54, "asymmetry": 0.04, "isotope": "17O", "quadrupole_coupling_size_MHz": 5.91, "highest_NQR_line_MHz": 1.77}, "O6": {"Vzz_1e21_V_per_m2": 9.66, "asymmetry": 0.06, "isotope": "17O", "quadrupole_coupling_size_MHz": 5.98, "highest_NQR_line_MHz": 1.79}, "O7": {"Vzz_1e21_V_per_m2": 14.8, "asymmetry": 0.11, "isotope": "17O", "quadrupole_coupling_size_MHz": 9.15, "highest_NQR_line_MHz": 2.74}, "O8": {"Vzz_1e21_V_per_m2": 14.6, "asymmetry": 0.1, "isotope": "17O", "quadrupole_coupling_size_MHz": 9.02, "highest_NQR_line_MHz": 2.7}, "O9": {"Vzz_1e21_V_per_m2": 14.4, "asymmetry": 0.19, "isotope": "17O", "quadrupole_coupling_size_MHz": 8.91, "highest_NQR_line_MHz": 2.65}, "O10": {"Vzz_1e21_V_per_m2": 9.43, "asymmetry": 0.08, "isotope": "17O", "quadrupole_coupling_size_MHz": 5.83, "highest_NQR_line_MHz": 1.75}, "O11": {"Vzz_1e21_V_per_m2": 11.4, "asymmetry": 0.1, "isotope": "17O", "quadrupole_coupling_size_MHz": 7.06, "highest_NQR_line_MHz": 2.11}, "O12": {"Vzz_1e21_V_per_m2": 11.2, "asymmetry": 0.22, "isotope": "17O", "quadrupole_coupling_size_MHz": 6.94, "highest_NQR_line_MHz": 2.06}}}, "structure": {"cell": {"a": 14.775, "b": 8.542, "c": 8.824, "beta": 124.33}, "sites": [["Ga", "4a", -0.0072, 0.2483, -0.0009], ["Ta", "4a", 0.215, 0.2583, 0.6424], ["P", "4a", 0.0943, 0.4707, 0.8118], ["P", "4a", 0.4628, 0.408, 0.8044], ["S", "4a", 0.2521, 0.1069, 0.3246], ["O", "4a", 0.0398, 0.3662, 0.8717], ["O", "4a", 0.0169, 0.4281, 0.1505], ["O", "4a", 0.0699, 0.1697, 0.4669], ["O", "4a", 0.1487, 0.1712, 0.1773], ["O", "4a", 0.1832, 0.4263, 0.4755], ["O", "4a", 0.1653, 0.369, 0.7677], ["O", "4a", 0.2683, 0.1278, 0.5055], ["O", "4a", 0.2526, 0.0671, 0.8027], ["O", "4a", 0.3408, 0.1749, 0.3207], ["O", "4a", 0.3662, 0.3262, 0.8005], ["O", "4a", 0.4633, 0.4199, 0.3367], ["O", "4a", 0.448, 0.3764, 0.6239]], "relaxed_in": "r²SCAN", "starting_structure": "a calculated one from the Materials Project"}, "ground_state": {"method": "r²SCAN", "program": "dft", "energy_above_hull_meV_per_atom": 10, "magnetic_order": "none"}, "notes_on_the_results": {"notes": ["Among the atoms of Ga, Vzz lies along 2 different directions.", "By Löwdin's projections, Ga's p orbital along the axis of Vzz holds 0.39 electrons, and the two across it 0.41 each on average. These counts move charge from anions to cations, so they compare only between sites with like neighbours, and to about 0.03 electron. In our tests an imbalance of under 0.2 electron followed the gradient poorly."]}, "run_times": {"this_property": ["r²SCAN single point with electric field gradients (34 atoms, 96 k-points): 34 s on 16 vCPUs (AMD EPYC).", "r²SCAN single point (34 atoms, 96 k-points): 36 s on 16 vCPUs (AMD EPYC).", "Together these used 19 vCPU-minutes."]}}